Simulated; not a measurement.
{"formula": "MgTiCoPt", "space_group": "F-43m", "property": "magnetic ground state among collinear orders", "method": {"name": "r²SCAN", "program": "dft", "known_error": "On metals of V to Ni other than oxides and halides in our tests, it told rightly whether a magnet has a net moment or is an antiferromagnet in 82 of 96, made strong magnets' net moments 14% too large on average, and gave moments to 13 of 22 that have no magnetic order. Its competing phases and elements may have used any of our builds. Put on one zero, their energies agreed within 0.13 meV per atom in nine of ten, but about one magnetic run in fifty ended in another state."}, "notes": ["The moments are spins alone, and a site's is that within a sphere whose radius is about 0.4 of its atom's shortest bond.", "The values with spin–orbit coupling rest on a further run, with no atom moved and the spins started along c. All the others leave it out.", "r²SCAN puts the magnetic metals Cr, Fe and Co too low in energy beside many of their compounds, so one that has been made can seem unstable, most of all where that element is among its competing phases.", "Plain r²SCAN's moments in the antiferromagnetic metals that we tested were about right where the measured ones are large, but 1 to 2 μB too high where those are about 2 μB or less. Plain r²SCAN also gives moments, small or large, to many metals that have no magnetic order."], "caution": "Some of these results are doubtful; see the notes after them.", "structure": {"cell": {"a": 6.153}, "sites": [["Mg", "4a", 0, 0, 0], ["Ti", "4b", 0.5, 0.5, 0.5], ["Co", "4c", 0.25, 0.25, 0.25], ["Pt", "4d", 0.75, 0.75, 0.75]], "relaxed_in": "r²SCAN", "starting_structure": "a calculated one from the Alexandria database"}, "values": {"magnetic_order": "antiferromagnetic", "kind_of_order_is_decided_in_this_method": true, "net_moment_μB_per_formula_unit": 0.0, "site_moments_μB": {"Co": [1.57, -1.57], "Pt": [0.06, -0.06]}, "with_spin_orbit": {"sizes_of_spin_moments_μB": {"Co": 1.57}}, "without_it_on_the_same_k_points": {"sizes_of_spin_moments_μB": {"Co": 1.57}}, "list_of_orders": [{"order": "the ground state's order (spins opposed in 2/3 of the Co–Co pairs at 4.35 Å and none at 6.15 Å)", "energy_meV_per_magnetic_atom": -22}, {"order": "parallel spins", "energy_meV_per_magnetic_atom": 0}, {"order": "spins opposed in 2/3 of the Co–Co pairs at 4.35 Å and 1/3 at 6.15 Å", "energy_meV_per_magnetic_atom": 50}, {"order": "spins opposed in half of the Co–Co pairs at 4.35 Å and all at 6.15 Å", "energy_meV_per_magnetic_atom": 210}]}, "ground_state": {"method": "r²SCAN", "program": "dft", "energy_above_hull_meV_per_atom": 37}, "notes_on_the_results": {"notes": ["By their coarse meshes of k-points, the list's energies can be several meV off.", "Spins are opposed in 2/3 of the Co–Co pairs at 4.35 Å and in none at 6.15 Å. The spins form alternating (100) layers, 3.1 Å apart.", "This is the lowest state found from five collinear starts. The list's distances and energies, per Co, are from rougher runs with fewer k-points, on the structure relaxed from parallel spins. With the full k-points, and relaxed only where that promised a gain, this state lies 23 meV per Co below parallel spins. Relaxing this order promised next to no gain, so its structure is the one to which the parallel start relaxed. The list leaves out the state without moments, which lies at +480."]}}